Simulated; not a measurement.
{"formula": "C8H8F6N2O4S2", "space_group": "Cc", "property": "effective masses", "method": {"name": "r²SCAN+rVV10 without spin–orbit coupling or phonons, as the bare bands' conductivity masses, averaged over each edge's carriers at 300 K", "program": "The DFT code and BoltzTraP2 26.3.1"}, "notes": ["A carrier's mass is the harmonic mean over directions.", "The distance to the next band is the least at one k-point, among the states within 0.1 eV of the edge.", "A density-of-states mass gives the effective density of states at 300 K, and can lie under the conductivity mass where a band isn't parabolic.", "Values are capped at 50 mₑ. A heavier mass is only rough, and the interpolation's noise can make it far too light.", "Coordinates of k are in the reciprocal axes of the conventional cell.", "The remaining notes are on the crystal's structure and ground state.", "In a crystal of molecules, the gap in r²SCAN+rVV10 was typically 35 to 45% narrower than by G₀W₀ in our tests."], "values": {"electron_mass_mₑ": 5.4, "electron_masses_by_direction_mₑ": {"along c": 1.9, "normal to the bc plane": "over 50", "along b": "over 50"}, "electron_density_of_states_mass_mₑ": 9.4, "effective_density_of_conduction_states_at_300_K_per_cm3": 7.2e+20, "conduction_bottom_at": "Γ", "distance_to_the_next_conduction_band_eV": 0.19, "hole_mass_mₑ": 25, "hole_masses_by_direction_mₑ": {"along b": 17, "at 17° from c": 24, "at 17° from the normal to the bc plane": "over 50"}, "hole_density_of_states_mass_mₑ": 15, "effective_density_of_valence_states_at_300_K_per_cm3": 1.5e+21, "valence_top_at": "near k = (0, 0.37, 0)", "distance_to_the_next_valence_band_eV": 0.0}, "structure": {"cell": {"a": 14.478, "b": 10.241, "c": 9.815, "beta": 117.72}, "sites": [["C", "4a", 0, 0.0064, 0], ["C", "4a", 0.0626, 0.1532, 0.1848], ["C", "4a", 0.0887, 0.1957, 0.6416], ["C", "4a", 0.1058, 0.036, 0.2468], ["C", "4a", 0.2007, 0.2285, 0.7437], ["C", "4a", 0.2048, 0.4533, 0.917], ["C", "4a", 0.3591, 0.0678, 0.7289], ["C", "4a", 0.4349, 0.2688, 0.4195], ["H", "4a", 0.0395, 0.2421, 0.6841], ["H", "4a", 0.0629, 0.2297, 0.5243], ["H", "4a", 0.0744, 0.2486, 0.2358], ["H", "4a", 0.1623, 0.0099, 0.3617], ["H", "4a", 0.3681, 0.2415, 0.436], ["H", "4a", 0.4079, 0.3078, 0.3041], ["H", "4a", 0.4552, 0.4596, 0.8902], ["H", "4a", 0.4844, 0.1843, 0.4348], ["O", "4a", 0.1652, 0.2208, 0.9748], ["O", "4a", 0.2277, 0.2121, 0.5068], ["O", "4a", 0.3475, 0.2718, 0.0229], ["O", "4a", 0.3694, 0.3191, 0.7382], ["N", "4a", 0.0659, 0.0539, 0.6294], ["N", "4a", 0.4966, 0.3678, 0.5314], ["S", "4a", 0.2363, 0.2764, 0.9253], ["S", "4a", 0.2859, 0.2251, 0.6721], ["F", "4a", 0.1076, 0.4759, 0.8057], ["F", "4a", 0.2103, 0.4897, 0.0511], ["F", "4a", 0.2703, 0.4743, 0.3886], ["F", "4a", 0.2947, 0.0329, 0.2021], ["F", "4a", 0.4294, 0.0674, 0.8774], ["F", "4a", 0.409, 0.0523, 0.6443]], "relaxed_in": "r²SCAN+rVV10", "starting_structure": "a measured one from the Crystallography Open Database"}, "ground_state": {"method": "r²SCAN+rVV10", "program": "dft", "energy_above_hull_meV_per_atom": 326, "magnetic_order": "none"}, "notes_on_the_results": {"notes": ["The conduction band comes within 0.02 eV of its bottom at a point near k = (0, 0.37, 0) too.", "Electrons, whose edge lies at Γ: 1.85 mₑ along c, 120 normal to the bc plane and 140 along b, with a harmonic mean of 5.40. Their band comes within 0.02 eV of that edge at a point near k = (0, 0.37, 0), where the gap counts as direct. Their density-of-states mass, with all bands and valleys, is 9.35 mₑ. At the edge's own wavevector, the next band lies 0.50 eV higher. Among the states within 0.1 eV of the edge, that vertical distance falls to about 0.19 eV.", "Holes, whose edge lies at a point near k = (0, 0.37, 0): 17.3 mₑ along b, 23.5 at 17° from c and 54 at 17° from the normal to the bc plane, with a harmonic mean of 25.3. Their density-of-states mass, with all bands and valleys, is 15.3 mₑ. At the edge's own wavevector, the next band lies 0.09 eV lower. Among the states within 0.1 eV of the edge, that vertical distance falls to zero.", "The remaining notes are on the crystal's structure and ground state.", "Its volume ends 5% smaller than in the measured structure from which it began. The calculation leaves out thermal and zero-point expansion."], "on_the_method": {"known_error": "We have no test on crystals of molecules or on bands as narrow as its electrons' and holes', whose masses depend strongly on the functional, and whose real carriers often hop as small polarons."}}, "run_times": {"this_property": ["r²SCAN+rVV10 single point with band energies, 6 runs (60 atoms, 18 k-points): from 20 s (bands at 1 k-point) to 4.5 min (bands at 320 k-points) on 16 vCPUs (Intel Xeon), summing to 15 min.", "BoltzTraP2, band interpolation and Boltzmann transport (60 atoms, 6 bands, 359 irreducible k-points): 3 s on 4 vCPUs (AMD EPYC).", "Together these used 4.0 vCPU-hours."]}}